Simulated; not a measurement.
{"formula": "BiI2Br", "space_group": "C2/m", "property": "refractive index and optical absorption", "method": {"name": "r²SCAN+rVV10 by independent particles, moved to HSE06's gap, without excitons, local fields, phonons or spin–orbit coupling", "program": "dft", "known_error": "In our tests on 54 crystals with direct gaps over 1.2 eV, it missed the refractive index measured below the gap by 3% on average, while Abbe numbers were about a quarter too high, and absorption near the edge was often only half the measured."}, "notes": ["Local fields would lower the index and the absorption most for light polarised perpendicular to its layers. In our tests on four layered semiconductors, that index less the one within the layers was 0.2 to 0.6 too high, so a large birefringence may be half the real one, and a small one many times too small or of the wrong sign. If p, d or f levels of Bi and I form a band edge, spin–orbit coupling mixes them, which can brighten a weak or forbidden transition, though not one that parity forbids, and can shrink the spread between polarisations.", "The onsets share the error of HSE06's gap. In our tests on 56 compounds of Tl, Pb or Bi, HSE06 without spin–orbit coupling missed the measured gap by 0.5 eV on average, and was usually too wide.", "Coordinates of k are in the reciprocal axes of the conventional cell.", "The remaining notes are on the crystal's structure and ground state.", "Without spin–orbit coupling, the gap in r²SCAN+rVV10 of a compound of Pb, Bi or Po can be far wider than the real one, as it is in PbTe and Bi₂Te₃.", "With spin–orbit coupling a gap in r²SCAN+rVV10 is usually too narrow, so it needn't be nearer the real one than the gap without."], "caution": "Some of these results are doubtful; see the notes after them.", "structure": {"cell": {"a": 7.486, "b": 12.692, "c": 7.314, "beta": 109.47}, "sites": [["Bi", "4g", 0, 0.1646, 0], ["I", "8j", 0.2513, 0.1653, 0.7403], ["Br", "4i", 0.2279, 0, 0.2448]], "relaxed_in": "r²SCAN+rVV10", "starting_structure": "a guess, made by putting other elements into another crystal's structure, and relaxing or resizing it with learned potentials"}, "values": {"refractive_index_at_long_wavelengths": 2.47, "electronic_permittivity": 6.11, "refractive_index_at_589_nm": 2.7, "refractive_index_at_589_nm_by_polarisation": {"at 47° from c": 2.59, "along b": 2.66, "at 28° from a": 2.84}, "birefringence_at_long_wavelengths": 0.169, "birefringence_at_589_nm": 0.251, "abbe_number": 8.0, "onset_of_direct_absorption_at_1_per_μm_eV": 3.22, "onset_above_band_gap_eV": 0.31, "onset_of_direct_absorption_at_10_per_μm_eV": 3.45, "direct_absorption_at_589_nm_per_μm": 0, "efficiency_of_an_ideal_solar_cell_0.5_μm_thick_by_direct_absorption_percent": 2.6}, "ground_state": {"method": "r²SCAN+rVV10", "program": "dft", "energy_above_hull_meV_per_atom": 8, "magnetic_order": "none"}, "notes_on_the_results": {"notes": ["Every transition is moved up by 0.43 eV, which makes the least direct gap 3.05 eV, as in HSE06. The band gap in HSE06 is 2.91 eV, and without phonons nothing is absorbed between the two.", "The transition across r²SCAN+rVV10's least direct gap, at a point near k = (0.25, 0.01, 0.18), is weak: its Kane energy 2|p|²/m is 0.12 eV, as a mean over polarisations. The first transition at that point whose mean Kane energy is 1 eV or more lies 0.39 eV higher.", "Some polarisation reaches 1 per μm at 3.16 eV, and at 3.36 eV all of them do, a spread of 0.20 eV. The first polarisation lies along b and the last at 28° from c, 90° apart.", "Up to 10 eV, the mean ε₂, smoothed by 0.1 eV, has a peak of 15 at 4.6 eV.", "Sunlight (AM1.5G) offers 2.4 mA/cm² above the band gap of 2.91 eV, of which a film 500 nm thick on a mirror, with no reflection at its front, absorbs 1.1 by direct transitions. With only the radiative loss of a perfect absorber with that gap, a film's efficiency would be 2.6%.", "Spin–orbit coupling, which is left out, narrows the least direct gap by 1.01 eV, and may move the onsets by as much. The absorption at 589 nm could then be much stronger. The Abbe number would be lower, with the edge so near to blue light. A solar cell's efficiency could be far from this one."]}, "run_times": {"this_property": ["HSE06 single point with band energies (8 atoms, 30 k-points, bands at 8 k-points): 21 s on 16 vCPUs (Intel Xeon).", "r²SCAN+rVV10 single point with independent-particle optics (8 atoms, 60 k-points, 30-point k-mesh for the optics, 111 bands, k·p interpolation between the k-points): 99 s on 4 vCPUs (Intel Xeon).", "r²SCAN+rVV10 single point with independent-particle optics (8 atoms, 60 k-points, 1 k-point for the optics, 22 empty bands): 49 s on 4 vCPUs (Intel Xeon).", "Together these used 15 vCPU-minutes."]}}